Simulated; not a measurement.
{"material": "amorphous B₆₉Si₂₃Ca₈ oxide", "nominal_atomic_percent": {"B": 26.8, "Ca": 3.11, "O": 61.17, "Si": 8.93}, "how_its_cells_were_made": "The learned potential PET-MAD-S 1.6 cooled 6 melts of about 100 atoms (starting temperature 3800 to 4200 K) at 100 to 110 K/ps, with its pressure corrected to DFT's, to 45% of their starting temperature, and then to 300 K in a few ps. VASP, in r²SCAN+rVV10 without spin, then relaxed each glass's atoms and volume at 0 K. Springs kept the hot anions from pairing. So fast a quench leaves more disorder than a real glass has, and the composition may really crystallise or unmix.", "cell": "Number 3 of 6. One cell's values scatter about the glass's.", "atoms_in_the_cell": {"B": 26, "Ca": 3, "O": 60, "Si": 9}, "structure": {"method": "A learned potential's quench, last relaxed in r²SCAN+rVV10 by our DFT code.", "cubic_cell_side_angstrom": 10.596, "positions_angstrom": {"B": [[0.91, 1.43, 8.17], [6.12, 4.18, 9.81], [10.24, 10.12, 7.43], [10.05, 2.33, 4.91], [3.51, 2.2, 6.75], [3.4, 8.71, 8.56], [5.24, 5.68, 7.91], [4.45, 10.47, 0.58], [3.17, 4.49, 7.88], [7.86, 10.59, 3.3], [4.42, 7.99, 0.19], [7.34, 5.11, 4.5], [10.41, 1.63, 0.86], [8.99, 5.85, 9.47], [9.11, 8.25, 6.96], [6.21, 0.51, 4.99], [5.88, 5.67, 3.53], [2.81, 1.24, 9.84], [10.16, 0.87, 3.16], [2.21, 8.1, 6.49], [2.76, 3.85, 10.26], [4.07, 7.16, 2.6], [6.36, 6.36, 0.42], [9.61, 4.08, 5.47], [7.23, 7.1, 7.91], [6.53, 0.39, 1.38]], "Ca": [[4.79, 3.32, 1.72], [1.34, 3.87, 2.68], [1.75, 6.73, 0.23]], "O": [[5.03, 9.25, 0.55], [6.84, 10.23, 2.45], [9.65, 9.4, 6.43], [2.01, 0.91, 8.79], [6.52, 4.41, 3.5], [1.73, 6.88, 6.1], [8.45, 2.21, 9.06], [1.08, 6.12, 2.42], [6.41, 0.52, 8.72], [2.31, 8.34, 7.82], [3.96, 5.54, 7.46], [4.37, 9.58, 8.11], [6.39, 4.94, 0.33], [3.45, 8.06, 9.74], [5.76, 4.6, 8.59], [7.47, 0.89, 0.52], [3.78, 7.89, 3.69], [10.31, 0.57, 0.06], [8.75, 8.97, 0.15], [5.37, 6.98, 10.39], [0.01, 4.84, 6.14], [9.12, 0.09, 2.77], [7.31, 6.94, 1.19], [3.3, 2.58, 3.17], [8.36, 4.8, 5.24], [2.59, 4.62, 9.12], [10.09, 9.59, 8.67], [2.57, 9.07, 5.62], [3.11, 10.52, 3.54], [10.43, 1.09, 4.47], [7.52, 0.34, 4.56], [2.98, 3.41, 7.08], [1.23, 8.64, 3.33], [9.89, 7.14, 7.15], [7.87, 6.4, 8.91], [0.25, 1.57, 2.18], [6.12, 2.83, 10.08], [9.51, 7.7, 2.33], [4.84, 5.98, 2.73], [6.62, 6.34, 4.48], [9.43, 2.74, 6.04], [5.21, 0.86, 1.2], [3.29, 0.18, 10.53], [3.09, 1.58, 5.62], [10.21, 3.5, 4.16], [0.3, 0.69, 7.21], [7.79, 8.17, 7.28], [4.42, 1.63, 7.6], [5.88, 10.54, 6.18], [3.64, 7.5, 1.36], [5.32, 1.24, 4.24], [3.14, 2.51, 10.24], [9.44, 4.64, 9.05], [5.96, 6.77, 7.55], [9.57, 6.42, 10.57], [2.74, 4.44, 0.86], [0.44, 2.66, 8.52], [0.77, 8.66, 0.26], [10.23, 6.93, 4.56], [10.19, 2.9, 0.37]], "Si": [[2.64, 9.04, 4.0], [5.25, 0.22, 7.63], [0.18, 6.42, 5.99], [0.27, 7.31, 3.12], [9.76, 3.11, 9.37], [3.67, 1.34, 4.12], [8.79, 7.56, 0.92], [10.22, 9.56, 10.29], [7.11, 1.59, 9.69]]}}, "density": {"method": "The volume that VASP's r²SCAN+rVV10 gave after the learned potential's quench.", "known_error": "It was 4% from the measured density (root mean square) in 45 oxide glasses and dense films.", "g_per_cm3": 2.25}, "thermal_conductivity": {"method": "Calculated by the harmonic theory of Allen and Feldman, in r²SCAN+rVV10 without spin, by our plane-wave PAW DFT code. That relaxed the cell's atoms again at its volume, to 0.003 eV/Å, and found its force constants by perturbation theory, at 500 eV and Γ. They were interpolated to 4×4×4 wavevectors, with the long-ranged forces of the Born charges. A mode's diffusivity sums its couplings to the others by the heat flux, and we gave that sum's delta function a Gaussian's standard deviation of 1.9 meV, which is four spacings of the lower half of the modes. The modes have Bose–Einstein statistics, and the structure is frozen at every temperature. Anharmonicity, the long free paths of sound waves, any electrons' heat and a film's interfaces are left out.", "known_error": "It usually reads low, and it failed its check on films. For about 55 bulk oxide glasses at room temperature, it gave a median 0.8 of the measured value, and 0.65 to 1.1 for eight in ten. About a quarter of those were measured as diffusivities, which we multiplied by our own heat capacities. For 19 oxide and nitride films the median was 0.8 too, but that range was 0.5 to 1.6, and it predicted the changes between one laboratory's films no better than assuming none. In–Zn and In–Ga–Zn oxides read 0.45 to 0.75, and no oxide of Hf or Zr could be checked. Other temperatures are nearly unchecked, and the cold values can be much lower still, as Si₃N₄'s was at 100 K.", "at_300_k_w_per_m_k": 0.64, "along_x_y_and_z_at_300_k_w_per_m_k": [0.613, 0.68, 0.626], "by_temperature_w_per_m_k": {"100 K": 0.324, "150 K": 0.432, "200 K": 0.516, "250 K": 0.584, "300 K": 0.64, "400 K": 0.727, "500 K": 0.79, "600 K": 0.836}}, "dielectric_response": {"method": "Perturbation theory in r²SCAN+rVV10 by our DFT code, on a shifted 2×2×2 mesh, with the ions' part from the harmonic modes at Γ. One soft mode can dominate that part in a cell.", "known_error": "These weren't themselves checked against measurements. In 356 oxide cells both constants were a median 2% above those of a method in VASP, whose static constant erred by about 25% against measured oxides. That one was 1.6 to 1.8 times too high for five of nine films with much La or Zr, and only 0.4 to 0.6 of the four highest measured constants, those of Nb₂O₅, SrTa₂O₆, LaLuO₃ and a bismuth borate.", "electronic_dielectric_constant": 2.34, "static_dielectric_constant": 4.66, "mean_born_charges_e": {"B": 2.23, "Ca": 2.38, "O": -1.58, "Si": 3.3}}, "run_times": ["r²SCAN+rVV10 relaxation, perturbation theory with a field and Allen–Feldman sums in our DFT code (98 atoms): 566 s on 16 vCPUs (AMD EPYC)."]}